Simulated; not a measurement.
{"formula": "Ba3Sc2Bi4", "space_group": "C2/m", "property": "Bader charges", "method": {"name": "r²SCAN+rVV10, with Bader's analysis of the density", "program": "our DFT code", "known_error": "In our tests on over 100 crystals, our DFT code's and VASP's mean charges of an element differed by 0.01 e in the median, and by about 0.3 e at most, in perchlorates, where our DFT code's match a calculation with all the electrons."}, "notes": ["Sites are numbered by element in the order of the structure's list, and are given only where an element's atoms differ by 0.05 e or more.", "A Bader charge is not an oxidation state: in a salt it's usually smaller, and in an alloy it also counts how the atoms share the space.", "Our own script averages the atoms' charges, and gives any maximum of the density on a bond between two like atoms of a non-metal or metalloid to those atoms.", "Electrons between the atoms, as in an electride, count as an atom's unless the density has a maximum there.", "The values leave out spin–orbit coupling."], "caution": "The crystal's structure or ground state is in some doubt; see the notes after the results.", "structure": {"cell": {"a": 18.274, "b": 4.812, "c": 8.53, "beta": 111.4}, "sites": [["Ba", "2a", 0, 0, 0], ["Ba", "4i", 0.1249, 0, 0.5463], ["Sc", "4i", 0.3258, 0, 0.0173], ["Bi", "4i", 0.217, 0, 0.2052], ["Bi", "4i", 0.4772, 0, 0.2719]], "relaxed_in": "r²SCAN+rVV10", "starting_structure": "a calculated one from the Alexandria database"}, "values": {"mean_charges_e": {"Ba": 1.3, "Sc": 1.48, "Bi": -1.71}, "charges_of_unlike_sites_e": {"Ba1": 1.23, "Ba2": 1.33, "Bi1": -1.8, "Bi2": -1.63}, "mean_basin_volumes_Å3": {"Ba": 31.4, "Sc": 15.0, "Bi": 56.2}}, "ground_state": {"method": "r²SCAN+rVV10", "program": "our DFT code", "energy_above_hull_meV_per_atom": 67, "magnetic_order": "none"}, "notes_on_the_results": {"notes": ["The remaining notes are on the crystal's structure and ground state.", "The ground state's bands, in r²SCAN+rVV10, touch or overlap only slightly, and that functional can close a real gap.", "Spin–orbit coupling takes the ground state's density of states at the Fermi level from 0.19 to 0.26 per eV per atom."]}, "run_times": {"this_property": ["Our DFT code, r²SCAN+rVV10 single point with Bader charges (9 atoms, 288 k-points): 22 s on 16 vCPUs (AMD EPYC)."]}}